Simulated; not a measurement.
{"material": "In on AlN(000-1)", "family": "contacts to nitride semiconductors", "design": {"semiconductor": "AlN", "face": "(000-1)", "contact": "In"}, "name": "In on AlN(000-1)", "semiconductor": "AlN", "semiconductor_face": "(000-1)", "contact": "In", "contact_structure": "body-centred tetragonal", "contact_space_group": "I4/mmm", "spin": "none, so any magnetic order is left out", "terminating_element": null, "segregated_element": null, "method": "Periodic cells of alternating semiconductor and contact, each with two interfaces and its own orientation of the contact, which takes the strain. The learned potential PET-MAD chose each cell's endings and arrangement. Our DFT code then relaxed all but the semiconductor's middle in r²SCAN (PAW, 480 eV). A barrier joins r²SCAN's Fermi level to the bulk's HSE06 band edges through the electrostatic potential in that middle, with spin–orbit coupling in the valence edge. It is the named face's, and the interface energy is the mean of that face's and the opposite one's. The interface energy is against the bulk semiconductor and the strained contact, whose strain energy is the learned potential's, at the chemical potentials given, which are in the middle of any range that is left free, and against the pure element for any added atoms. That with no reservoir has each cell at the potentials that favour it least, of those that the two crystals allow. A relaxation has settled once its forces are under 0.12 eV/Å and the next step promises under 0.03 eV, or once they are under 0.35 eV/Å and two steps have gained under 0.03 eV.", "check_against_measurements": {"summary": "This method failed its comparison with measurements on such contacts. Against published electron barriers of 13 contacts on GaN and AlN, it was 1.16 eV off (root mean square), though studies of n-type and p-type layers differ by more than that among themselves. Within one study, the difference between two contacts was 1.00 eV off, which is worse than the 0.42 eV of predicting none. AlGaN₂, BN, most compounds and interface energies are unchecked. That comparison came before the search was made to favour stoichiometric faces, and a rerun of most of its cases was still worse than predicting none. The calculated gaps of GaN and AlN are 3.15 and 5.61 eV, against a measured 3.43 (Liu et al., MRS Proceedings) and 6.02 (Physical Review B 82, 075208, 2010). So these values are this method's, and aren't known to be a real contact's.", "properties": {}}, "notes": ["on this polar face the barrier is rough, as the potential's slope in the semiconductor's middle is followed in a straight line to the face", "every interface is clean and at 0 K; the search lets the outer 3 to 4 Å of each crystal mix, which for a reactive metal can take up most or all of the contact, as that may be only 11 Å thick", "the search is short and can miss the lowest arrangement, and the barriers have no image lowering or band bending", "the k-mesh is shifted to leave out the zone's centre, so states at a band's very edge aren't sampled; a negative barrier means that the Fermi level lies in the band, and its size is rough", "VASP supplied the band edges' small steps from the k-mesh to the true extrema, and the spin–orbit shift", "in choosing the cells, any more or less N than a stoichiometric face has was priced at whichever end of the semiconductor's range of chemical potentials favours it least", "the search could add or remove outer atoms, so the element that meets the contact needn't be the one that usually ends this face"], "caution": "Some of these results are doubtful; see the notes after them.", "electron_barrier_eV": 3.46, "hole_barrier_eV": 2.15, "hse06_band_gap_eV": 5.61, "interface_energy_J_per_m2": 1.66, "interface_energy_with_no_reservoir_J_per_m2": 1.66, "values_are": "means over the cells", "cells_without_a_result": 0, "barrier_standard_error_eV": 0.14, "barrier_standard_error_is": "from the 0.27 eV by which such a contact's cells usually scatter", "chemical_potentials_against_the_elements_eV": {"Al": -1.63, "N": -1.63, "In": 0.0}, "cells": [{"contact_face": "(101)", "contact_strains_percent": [2.5, -5.2], "area_angstrom2": 75.2, "formula": "Al81In41N81", "electron_barrier_eV": 3.46, "hole_barrier_eV": 2.15, "interface_energy_J_per_m2": 1.64, "rough_electron_barrier_at_the_opposite_face_eV": 1.84, "k_mesh": [4, 4, 1], "largest_force_eV_per_angstrom": 0.116, "relaxation_settled": true, "thickest_mixed_layer_angstrom": 0.0, "contact_atoms": 41, "contact_atoms_over_3.6_angstrom_from_the_semiconductors": 24, "structure_from_the_learned_potential": {"lattice_angstrom": [[6.212, 5.38, 0.0], [-4.659, 8.069, 0.0], [3.992, -0.269, 36.877]], "species": ["In", "In", "In", "In", "In", "In", "In", "In", "In", "In", "In", "In", "In", "In", "In", "In", "Al", "Al", "Al", "Al", "Al", "Al", "Al", "Al", "Al", "N", "N", "N", "N", "N", "N", "N", "N", "N", "Al", "Al", "Al", "Al", "Al", "Al", "Al", "Al", "Al", "N", "N", "N", "N", "N", "N", "N", "N", "N", "Al", "Al", "Al", "Al", "Al", "Al", "Al", "Al", "Al", "N", "N", "N", "N", "N", "N", "N", "N", "N", "Al", "Al", "Al", "Al", "Al", "Al", "Al", "Al", "Al", "N", "N", "N", "N", "N", "N", "N", "N", "N", "Al", "Al", "Al", "Al", "Al", "Al", "Al", "Al", "Al", "N", "N", "N", "N", "N", "N", "N", "N", "N", "Al", "Al", "Al", "Al", "Al", "Al", "Al", "Al", "Al", "N", "N", "N", "N", "N", "N", "N", "N", "N", "Al", "Al", "Al", "Al", "Al", "Al", "Al", "Al", "Al", "N", "N", "N", "N", "N", "N", "N", "N", "N", "Al", "Al", "Al", "Al", "Al", "Al", "Al", "Al", "Al", "N", "N", "N", "N", "N", "N", "N", "N", "N", "Al", "Al", "Al", "Al", "Al", "Al", "Al", "Al", "Al", "N", "N", "N", "N", "N", "N", "N", "N", "N", "In", "In", "In", "In", "In", "In", "In", "In", "In", "In", "In", "In", "In", "In", "In", "In", "In", "In", "In", "In", "In", "In", "In", "In", "In"], "cartesian_positions_angstrom": [[0.347, 5.59, -15.903], [-2.247, 7.975, -15.851], [-2.597, 4.59, -15.843], [1.094, 12.288, -15.856], [0.666, 8.959, -15.857], [2.832, 3.295, -15.856], [3.26, 6.653, -15.84], [-0.038, 2.212, -15.843], [0.394, 5.585, -12.986], [-2.15, 7.614, -12.94], [1.01, 12.396, -12.914], [-2.46, 4.412, -12.894], [2.965, 2.824, -12.921], [0.817, 8.87, -12.907], [3.279, 6.46, -12.903], [-0.039, 2.272, -12.884], [1.544, 2.685, -10.24], [-0.004, 10.768, -10.242], [4.667, 8.055, -10.228], [-4.649, 8.057, -10.232], [-3.083, 5.354, -10.237], [3.105, 5.413, -10.225], [-1.558, 8.063, -10.214], [1.548, 8.077, -10.213], [0.004, 5.385, -10.205], [3.102, 3.607, -9.688], [1.57, 11.631, -9.68], [-3.11, 8.969, -9.669], [0.0, 3.59, -9.666], [-0.015, 8.98, -9.66], [3.111, 8.942, -9.652], [4.678, 6.268, -9.654], [-1.551, 6.271, -9.649], [1.55, 6.292, -9.643], [1.557, 11.649, -7.737], [3.105, 3.594, -7.738], [-3.107, 8.968, -7.734], [-0.0, 3.586, -7.729], [4.665, 6.273, -7.727], [3.109, 8.96, -7.724], [-1.554, 6.275, -7.724], [-0.004, 8.972, -7.726], [1.552, 6.281, -7.72], [1.556, 2.692, -7.188], [-0.003, 10.766, -7.187], [-4.654, 8.062, -7.185], [-1.555, 8.071, -7.183], [3.108, 5.382, -7.182], [3.106, 10.754, -7.181], [-1.549, 2.686, -7.177], [1.549, 8.074, -7.177], [0.001, 5.378, -7.178], [-3.105, 5.378, -5.257], [-1.554, 8.07, -5.258], [0.0, 10.762, -5.26], [-1.55, 2.688, -5.255], [0.001, 5.379, -5.256], [1.552, 8.072, -5.255], [0.002, -0.003, -5.26], [1.555, 2.69, -5.26], [3.107, 5.379, -5.257], [1.553, 11.654, -4.695], [-3.106, 8.966, -4.696], [3.106, 3.586, -4.695], [3.107, 8.965, -4.694], [-1.553, 6.276, -4.695], [-0.002, 8.968, -4.696], [4.661, 6.274, -4.696], [0.002, 3.585, -4.694], [1.553, 6.277, -4.695], [1.553, 11.656, -2.781], [-3.106, 8.966, -2.781], [3.106, 3.586, -2.781], [3.106, 8.966, -2.781], [-1.553, 6.276, -2.781], [0.0, 8.966, -2.781], [4.659, 6.276, -2.781], [0.0, 3.586, -2.781], [1.553, 6.276, -2.781], [-3.106, 5.38, -2.193], [-1.553, 8.069, -2.193], [0.0, 10.759, -2.193], [-1.553, 2.69, -2.193], [0.0, 5.38, -2.193], [1.553, 8.069, -2.193], [0.0, 0.0, -2.193], [1.553, 2.69, -2.193], [3.106, 5.38, -2.193], [-3.106, 5.38, -0.294], [-1.553, 8.069, -0.294], [0.0, 10.759, -0.294], [-1.553, 2.69, -0.294], [0.0, 5.38, -0.294], [1.553, 8.069, -0.294], [0.0, 0.0, -0.294], [1.553, 2.69, -0.294], [3.106, 5.38, -0.294], [1.553, 11.656, 0.294], [-3.106, 8.966, 0.294], [3.106, 3.586, 0.294], [3.106, 8.966, 0.294], [-1.553, 6.276, 0.294], [0.0, 8.966, 0.294], [4.659, 6.276, 0.294], [0.0, 3.586, 0.294], [1.553, 6.276, 0.294], [1.553, 11.656, 2.193], [-3.106, 8.966, 2.193], [3.106, 3.586, 2.193], [3.106, 8.966, 2.193], [-1.553, 6.276, 2.193], [0.0, 8.966, 2.193], [4.659, 6.276, 2.193], [0.0, 3.586, 2.193], [1.553, 6.276, 2.193], [-3.106, 5.38, 2.781], [-1.553, 8.069, 2.781], [0.0, 10.759, 2.781], [-1.553, 2.69, 2.781], [0.0, 5.38, 2.781], [1.553, 8.069, 2.781], [0.0, 0.0, 2.781], [1.553, 2.69, 2.781], [3.106, 5.38, 2.781], [-3.105, 5.379, 4.681], [-1.552, 8.069, 4.681], [0.001, 10.759, 4.681], [-1.551, 2.69, 4.681], [0.001, 5.38, 4.681], [1.554, 8.069, 4.681], [0.001, 0.0, 4.681], [1.554, 2.69, 4.681], [3.107, 5.379, 4.681], [1.554, 11.656, 5.273], [-3.105, 8.966, 5.273], [3.106, 3.586, 5.273], [3.107, 8.965, 5.273], [-1.553, 6.276, 5.273], [0.001, 8.966, 5.273], [4.66, 6.276, 5.273], [0.0, 3.586, 5.273], [1.554, 6.276, 5.273], [0.001, 8.966, 7.171], [3.107, 8.967, 7.171], [1.554, 6.277, 7.171], [3.107, 3.587, 7.171], [-1.552, 6.277, 7.171], [4.661, 6.277, 7.171], [1.554, 11.656, 7.172], [-3.105, 8.966, 7.171], [0.0, 3.586, 7.171], [3.108, 5.38, 7.762], [1.554, 2.69, 7.762], [-1.552, 8.07, 7.763], [0.0, 5.379, 7.762], [1.555, 8.07, 7.763], [0.001, 10.759, 7.762], [1.555, 13.448, 7.765], [3.107, 10.759, 7.765], [4.659, 8.069, 7.765], [3.11, 5.379, 9.658], [1.555, 2.69, 9.66], [0.002, 5.38, 9.658], [0.002, 10.758, 9.659], [-1.551, 8.07, 9.661], [1.556, 8.07, 9.66], [-4.656, 8.069, 9.663], [3.107, 10.758, 9.663], [4.661, 8.068, 9.664], [3.107, 3.586, 10.23], [1.556, 6.276, 10.23], [0.002, 8.964, 10.235], [0.001, 3.588, 10.235], [-1.552, 6.278, 10.234], [-3.104, 8.968, 10.236], [4.661, 6.275, 10.239], [1.553, 11.654, 10.237], [3.108, 8.965, 10.241], [1.555, 6.282, 12.464], [3.106, 3.584, 12.467], [0.007, 3.588, 12.469], [0.007, 8.977, 12.474], [-1.544, 6.262, 12.47], [-3.093, 8.957, 12.478], [1.555, 11.66, 12.475], [3.111, 8.964, 12.477], [4.667, 6.285, 12.478], [2.731, 5.273, 15.469], [0.274, 7.617, 15.463], [-2.266, 9.966, 15.556], [-2.611, 6.6, 15.546], [-0.568, 0.894, 15.581], [0.644, 11.033, 15.574], [-0.121, 4.154, 15.598], [3.145, 8.686, 15.611], [-2.105, 5.038, 18.35], [3.707, 7.056, 18.334], [1.605, 12.786, 18.327], [1.191, 9.413, 18.327], [0.805, 6.045, 18.326], [0.43, 2.679, 18.375], [3.337, 3.705, 18.349], [-1.696, 8.387, 18.332]]}, "structure_relaxed_in_r2scan": {"lattice_angstrom": [[6.212, 5.38, 0.0], [-4.659, 8.069, 0.0], [4.437, -1.217, 36.829]], "species": ["In", "In", "In", "In", "In", "In", "In", "In", "In", "In", "In", "In", "In", "In", "In", "In", "Al", "Al", "Al", "Al", "Al", "Al", "Al", "Al", "Al", "N", "N", "N", "N", "N", "N", "N", "N", "N", "Al", "Al", "Al", "Al", "Al", "Al", "Al", "Al", "Al", "N", "N", "N", "N", "N", "N", "N", "N", "N", "Al", "Al", "Al", "Al", "Al", "Al", "Al", "Al", "Al", "N", "N", "N", "N", "N", "N", "N", "N", "N", "Al", "Al", "Al", "Al", "Al", "Al", "Al", "Al", "Al", "N", "N", "N", "N", "N", "N", "N", "N", "N", "Al", "Al", "Al", "Al", "Al", "Al", "Al", "Al", "Al", "N", "N", "N", "N", "N", "N", "N", "N", "N", "Al", "Al", "Al", "Al", "Al", "Al", "Al", "Al", "Al", "N", "N", "N", "N", "N", "N", "N", "N", "N", "Al", "Al", "Al", "Al", "Al", "Al", "Al", "Al", "Al", "N", "N", "N", "N", "N", "N", "N", "N", "N", "Al", "Al", "Al", "Al", "Al", "Al", "Al", "Al", "Al", "N", "N", "N", "N", "N", "N", "N", "N", "N", "Al", "Al", "Al", "Al", "Al", "Al", "Al", "Al", "Al", "N", "N", "N", "N", "N", "N", "N", "N", "N", "In", "In", "In", "In", "In", "In", "In", "In", "In", "In", "In", "In", "In", "In", "In", "In", "In", "In", "In", "In", "In", "In", "In", "In", "In"], "cartesian_positions_angstrom": [[0.384, 5.626, -15.864], [-2.361, 8.069, -15.846], [-2.464, 4.382, -15.873], [1.224, 11.851, -15.801], [0.692, 8.78, -15.892], [2.839, 3.473, -15.753], [3.332, 6.615, -15.826], [0.007, 2.191, -15.766], [0.348, 5.46, -12.985], [-1.947, 7.822, -13.011], [1.213, 12.44, -12.936], [-2.634, 4.746, -13.002], [3.164, 2.85, -12.899], [1.023, 8.619, -12.999], [3.333, 6.438, -12.886], [-0.04, 2.326, -12.836], [1.524, 2.681, -10.278], [-0.021, 10.771, -10.282], [4.675, 8.032, -10.278], [-4.66, 8.055, -10.263], [-3.087, 5.352, -10.26], [3.102, 5.415, -10.25], [-1.568, 8.068, -10.266], [1.546, 8.07, -10.256], [0.006, 5.377, -10.247], [3.081, 3.606, -9.686], [1.56, 11.625, -9.684], [-3.116, 8.963, -9.669], [-0.011, 3.59, -9.651], [-0.016, 8.978, -9.681], [3.119, 8.936, -9.674], [4.675, 6.254, -9.637], [-1.553, 6.274, -9.667], [1.545, 6.289, -9.644], [1.554, 11.645, -7.758], [3.096, 3.592, -7.758], [-3.11, 8.964, -7.754], [-0.004, 3.585, -7.745], [4.664, 6.268, -7.737], [3.111, 8.954, -7.755], [-1.553, 6.275, -7.752], [-0.006, 8.97, -7.759], [1.549, 6.28, -7.739], [1.551, 2.688, -7.176], [-0.007, 10.763, -7.184], [-4.654, 8.057, -7.173], [-1.555, 8.069, -7.179], [3.103, 5.379, -7.169], [3.107, 10.751, -7.181], [-1.552, 2.684, -7.166], [1.548, 8.076, -7.176], [-0.003, 5.38, -7.168], [-3.106, 5.376, -5.269], [-1.554, 8.069, -5.268], [-0.003, 10.76, -5.27], [-1.553, 2.688, -5.261], [-0.002, 5.38, -5.262], [1.551, 8.072, -5.266], [0.002, -0.005, -5.264], [1.552, 2.689, -5.266], [3.104, 5.378, -5.262], [1.552, 11.651, -4.69], [-3.106, 8.965, -4.689], [3.105, 3.585, -4.688], [3.105, 8.965, -4.688], [-1.556, 6.276, -4.689], [-0.002, 8.967, -4.69], [4.66, 6.273, -4.688], [0.0, 3.586, -4.687], [1.552, 6.278, -4.689], [1.553, 11.656, -2.781], [-3.106, 8.966, -2.781], [3.106, 3.586, -2.781], [3.106, 8.966, -2.781], [-1.553, 6.276, -2.781], [0.0, 8.966, -2.781], [4.659, 6.276, -2.781], [0.0, 3.586, -2.781], [1.553, 6.276, -2.781], [-3.106, 5.38, -2.193], [-1.553, 8.069, -2.193], [0.0, 10.759, -2.193], [-1.553, 2.69, -2.193], [0.0, 5.38, -2.193], [1.553, 8.069, -2.193], [0.0, 0.0, -2.193], [1.553, 2.69, -2.193], [3.106, 5.38, -2.193], [-3.106, 5.38, -0.294], [-1.553, 8.069, -0.294], [0.0, 10.759, -0.294], [-1.553, 2.69, -0.294], [0.0, 5.38, -0.294], [1.553, 8.069, -0.294], [0.0, 0.0, -0.294], [1.553, 2.69, -0.294], [3.106, 5.38, -0.294], [1.553, 11.656, 0.294], [-3.106, 8.966, 0.294], [3.106, 3.586, 0.294], [3.106, 8.966, 0.294], [-1.553, 6.276, 0.294], [0.0, 8.966, 0.294], [4.659, 6.276, 0.294], [0.0, 3.586, 0.294], [1.553, 6.276, 0.294], [1.553, 11.656, 2.193], [-3.106, 8.966, 2.193], [3.106, 3.586, 2.193], [3.106, 8.966, 2.193], [-1.553, 6.276, 2.193], [0.0, 8.966, 2.193], [4.659, 6.276, 2.193], [0.0, 3.586, 2.193], [1.553, 6.276, 2.193], [-3.106, 5.38, 2.781], [-1.553, 8.069, 2.781], [0.0, 10.759, 2.781], [-1.553, 2.69, 2.781], [0.0, 5.38, 2.781], [1.553, 8.069, 2.781], [0.0, 0.0, 2.781], [1.553, 2.69, 2.781], [3.106, 5.38, 2.781], [-3.104, 5.381, 4.686], [-1.551, 8.071, 4.686], [0.002, 10.761, 4.686], [-1.551, 2.691, 4.686], [0.002, 5.381, 4.686], [1.555, 8.071, 4.686], [0.002, 0.002, 4.686], [1.555, 2.691, 4.686], [3.108, 5.381, 4.686], [1.555, 11.658, 5.266], [-3.104, 8.968, 5.267], [3.108, 3.588, 5.266], [3.108, 8.968, 5.266], [-1.551, 6.278, 5.266], [0.002, 8.968, 5.266], [4.661, 6.278, 5.267], [0.002, 3.588, 5.266], [1.555, 6.278, 5.266], [0.004, 8.969, 7.172], [3.11, 8.969, 7.172], [1.557, 6.279, 7.172], [3.11, 3.59, 7.172], [-1.55, 6.279, 7.172], [4.663, 6.28, 7.173], [1.557, 11.659, 7.172], [-3.102, 8.97, 7.172], [0.004, 3.59, 7.172], [3.111, 5.383, 7.751], [1.557, 2.694, 7.751], [-1.549, 8.073, 7.75], [0.004, 5.383, 7.751], [1.557, 8.072, 7.75], [0.004, 10.762, 7.75], [1.558, 13.452, 7.752], [3.11, 10.762, 7.752], [4.664, 8.073, 7.752], [3.114, 5.385, 9.658], [1.557, 2.696, 9.659], [0.005, 5.385, 9.658], [0.006, 10.762, 9.657], [-1.548, 8.075, 9.657], [1.56, 8.073, 9.657], [-4.652, 8.075, 9.66], [3.11, 10.761, 9.66], [4.665, 8.076, 9.66], [3.113, 3.592, 10.22], [1.559, 6.28, 10.22], [0.007, 8.969, 10.217], [0.006, 3.594, 10.225], [-1.55, 6.282, 10.221], [-3.099, 8.973, 10.223], [4.667, 6.283, 10.222], [1.558, 11.66, 10.224], [3.11, 8.969, 10.223], [1.577, 6.279, 12.461], [3.118, 3.59, 12.461], [-0.002, 3.618, 12.472], [-0.001, 8.965, 12.458], [-1.555, 6.28, 12.461], [-3.105, 8.996, 12.47], [1.544, 11.651, 12.466], [3.11, 8.951, 12.472], [4.684, 6.284, 12.465], [2.582, 5.274, 15.44], [0.136, 7.618, 15.43], [-2.401, 9.917, 15.507], [-2.757, 6.584, 15.388], [-0.736, 0.964, 15.531], [0.477, 11.06, 15.498], [-0.267, 4.18, 15.568], [2.994, 8.746, 15.611], [-2.127, 5.168, 18.254], [3.664, 7.155, 18.229], [1.634, 12.912, 18.18], [1.213, 9.533, 18.267], [0.806, 5.991, 18.246], [0.501, 2.692, 18.219], [3.406, 3.804, 18.229], [-1.594, 8.337, 18.213]]}}, {"contact_face": "(101)", "contact_strains_percent": [4.2, -5.2], "area_angstrom2": 66.8, "formula": "Al72In42N72", "electron_barrier_eV": 3.43, "hole_barrier_eV": 2.18, "interface_energy_J_per_m2": 1.74, "rough_electron_barrier_at_the_opposite_face_eV": 1.89, "k_mesh": [4, 4, 1], "largest_force_eV_per_angstrom": 0.091, "relaxation_settled": true, "thickest_mixed_layer_angstrom": 0.0, "contact_atoms": 42, "contact_atoms_over_3.6_angstrom_from_the_semiconductors": 27, "structure_from_the_learned_potential": {"lattice_angstrom": [[-3.106, 5.38, 0.0], [-7.765, -8.069, 0.0], [3.686, 2.787, 39.365]], "species": ["In", "In", "In", "In", "In", "In", "In", "In", "In", "In", "In", "In", "In", "In", "Al", "Al", "Al", "Al", "Al", "Al", "Al", "Al", "N", "N", "N", "N", "N", "N", "N", "N", "Al", "Al", "Al", "Al", "Al", "Al", "Al", "Al", "N", "N", "N", "N", "N", "N", "N", "N", "Al", "Al", "Al", "Al", "Al", "Al", "Al", "Al", "N", "N", "N", "N", "N", "N", "N", "N", "Al", "Al", "Al", "Al", "Al", "Al", "Al", "Al", "N", "N", "N", "N", "N", "N", "N", "N", "Al", "Al", "Al", "Al", "Al", "Al", "Al", "Al", "N", "N", "N", "N", "N", "N", "N", "N", "Al", "Al", "Al", "Al", "Al", "Al", "Al", "Al", "N", "N", "N", "N", "N", "N", "N", "N", "Al", "Al", "Al", "Al", "Al", "Al", "Al", "Al", "N", "N", "N", "N", "N", "N", "N", "N", "Al", "Al", "Al", "Al", "Al", "Al", "Al", "Al", "N", "N", "N", "N", "N", "N", "N", "N", "Al", "Al", "Al", "Al", "Al", "Al", "Al", "Al", "N", "N", "N", "N", "N", "N", "N", "N", "In", "In", "In", "In", "In", "In", "In", "In", "In", "In", "In", "In", "In", "In", "In", "In", "In", "In", "In", "In", "In", "In", "In", "In", "In", "In", "In", "In"], "cartesian_positions_angstrom": [[-3.965, 0.836, -15.859], [-9.024, -5.726, -15.844], [-6.345, -4.165, -15.814], [-6.623, -0.718, -15.826], [-3.669, -2.627, -15.814], [-4.113, 4.244, -15.84], [-9.271, -2.272, -15.829], [-3.717, 0.461, -12.968], [-8.773, -6.082, -12.937], [-6.192, -4.38, -12.901], [-6.519, -0.945, -12.903], [-9.082, -2.662, -12.906], [-3.5, -2.935, -12.885], [-3.961, 3.932, -12.894], [-10.86, -2.705, -10.245], [-7.765, -2.682, -10.231], [-4.676, 2.709, -10.228], [-6.214, -5.355, -10.231], [-9.302, -5.398, -10.231], [-4.648, -2.711, -10.224], [-6.21, -0.01, -10.215], [-3.113, 0.011, -10.22], [-9.324, -1.775, -9.681], [-3.093, 3.571, -9.675], [-6.201, -1.814, -9.665], [-4.671, 0.917, -9.671], [-1.544, 0.874, -9.667], [-7.773, -4.47, -9.659], [-3.113, -1.775, -9.653], [-4.649, -4.494, -9.646], [-9.32, -1.788, -7.737], [-3.102, 3.583, -7.735], [-1.548, 0.891, -7.733], [-6.209, -1.799, -7.729], [-4.661, 0.904, -7.731], [-7.768, -4.479, -7.731], [-3.108, -1.787, -7.724], [-4.658, -4.486, -7.725], [-1.552, 2.685, -7.185], [-6.207, -0.004, -7.184], [-7.768, -2.686, -7.185], [-3.108, 0.006, -7.183], [-4.659, 2.695, -7.183], [-10.866, -2.694, -7.186], [-6.215, -5.379, -7.182], [-4.656, -2.692, -7.179], [-7.765, -2.689, -5.26], [-6.21, -0.001, -5.259], [-4.658, 2.691, -5.259], [-6.212, -5.38, -5.259], [-4.658, -2.691, -5.257], [-3.106, 0.002, -5.259], [-9.316, -5.381, -5.26], [0.002, -0.002, -5.261], [-9.318, -1.794, -4.695], [-4.658, -4.485, -4.695], [-3.106, -1.792, -4.695], [-7.765, -4.482, -4.696], [-6.212, -1.794, -4.695], [-4.66, 0.897, -4.695], [-3.105, 3.585, -4.695], [-1.552, 0.895, -4.696], [-9.318, -1.793, -2.781], [-4.659, -4.483, -2.781], [-3.106, -1.793, -2.781], [-7.765, -4.483, -2.781], [-6.212, -1.793, -2.781], [-4.659, 0.897, -2.781], [-3.106, 3.586, -2.781], [-1.553, 0.897, -2.781], [-7.765, -2.69, -2.193], [-6.212, 0.0, -2.193], [-4.659, 2.69, -2.193], [-6.212, -5.38, -2.193], [-4.659, -2.69, -2.193], [-3.106, 0.0, -2.193], [-9.318, -5.38, -2.193], [0.0, 0.0, -2.193], [-7.765, -2.69, -0.294], [-6.212, 0.0, -0.294], [-4.659, 2.69, -0.294], [-6.212, -5.38, -0.294], [-4.659, -2.69, -0.294], [-3.106, 0.0, -0.294], [-9.318, -5.38, -0.294], [0.0, 0.0, -0.294], [-9.318, -1.793, 0.294], [-4.659, -4.483, 0.294], [-3.106, -1.793, 0.294], [-7.765, -4.483, 0.294], [-6.212, -1.793, 0.294], [-4.659, 0.897, 0.294], [-3.106, 3.586, 0.294], [-1.553, 0.897, 0.294], [-9.318, -1.793, 2.193], [-4.659, -4.483, 2.193], [-3.106, -1.793, 2.193], [-7.765, -4.483, 2.193], [-6.212, -1.793, 2.193], [-4.659, 0.897, 2.193], [-3.106, 3.586, 2.193], [-1.553, 0.897, 2.193], [-7.765, -2.69, 2.781], [-6.212, 0.0, 2.781], [-4.659, 2.69, 2.781], [-6.212, -5.38, 2.781], [-4.659, -2.69, 2.781], [-3.106, 0.0, 2.781], [-9.318, -5.38, 2.781], [0.0, 0.0, 2.781], [-7.763, -2.69, 4.682], [-6.21, -0.0, 4.681], [-4.658, 2.69, 4.681], [-6.21, -5.38, 4.682], [-4.658, -2.69, 4.681], [-3.105, 0.0, 4.681], [-9.316, -5.379, 4.681], [0.002, 0.001, 4.681], [-9.316, -1.793, 5.276], [-4.658, -4.484, 5.273], [-3.106, -1.794, 5.272], [-7.764, -4.483, 5.275], [-6.211, -1.794, 5.274], [-4.659, 0.896, 5.272], [-3.105, 3.587, 5.272], [-1.552, 0.897, 5.273], [-4.66, 0.896, 7.17], [-3.104, 3.587, 7.17], [-3.106, -1.794, 7.169], [-1.551, 0.898, 7.17], [-4.659, -4.484, 7.171], [-6.212, -1.794, 7.173], [-7.764, -4.483, 7.174], [-9.316, -1.793, 7.174], [-3.104, -0.0, 7.756], [-4.658, 2.69, 7.757], [-10.87, -2.69, 7.764], [-9.317, -5.38, 7.765], [-4.66, -2.692, 7.764], [-6.213, -0.001, 7.764], [-6.211, -5.38, 7.768], [-7.764, -2.691, 7.768], [-3.103, -0.001, 9.651], [-4.655, 2.69, 9.652], [-10.867, -2.691, 9.663], [-4.658, -2.693, 9.663], [-6.213, -0.001, 9.662], [-9.315, -5.38, 9.664], [-6.211, -5.381, 9.668], [-7.764, -2.692, 9.667], [-4.658, 0.896, 10.22], [-3.104, -1.793, 10.222], [-1.552, 0.894, 10.232], [-3.106, 3.584, 10.236], [-9.318, -1.796, 10.242], [-6.21, -1.795, 10.238], [-7.764, -4.484, 10.246], [-4.657, -4.484, 10.248], [-3.096, -1.802, 12.45], [-4.657, 0.898, 12.446], [-1.553, 0.902, 12.462], [-3.102, 3.587, 12.469], [-6.197, -1.786, 12.472], [-9.302, -1.788, 12.482], [-7.749, -4.482, 12.49], [-4.695, -4.499, 12.494], [-3.204, -0.156, 15.347], [-6.409, 1.577, 15.326], [-8.143, -6.608, 15.384], [-8.648, -3.334, 15.397], [-3.646, 3.168, 15.549], [-5.952, -1.715, 15.548], [-6.98, -0.087, 18.054], [-6.681, -3.67, 18.025], [-9.593, -1.639, 18.049], [-9.394, -5.11, 18.142], [-1.416, -0.468, 18.127], [-4.291, 1.39, 18.174], [-4.045, -2.053, 18.128], [-6.188, -1.442, 20.785], [-5.978, -4.887, 20.9], [-8.846, -2.961, 20.807], [-8.624, -6.441, 20.889], [-3.75, 3.572, 20.872], [-3.535, 0.105, 20.934], [-6.415, 2.02, 20.888]]}, "structure_relaxed_in_r2scan": {"lattice_angstrom": [[-3.106, 5.38, 0.0], [-7.765, -8.069, 0.0], [3.904, 2.625, 39.108]], "species": ["In", "In", "In", "In", "In", "In", "In", "In", "In", "In", "In", "In", "In", "In", "Al", "Al", "Al", "Al", "Al", "Al", "Al", "Al", "N", "N", "N", "N", "N", "N", "N", "N", "Al", "Al", "Al", "Al", "Al", "Al", "Al", "Al", "N", "N", "N", "N", "N", "N", "N", "N", "Al", "Al", "Al", "Al", "Al", "Al", "Al", "Al", "N", "N", "N", "N", "N", "N", "N", "N", "Al", "Al", "Al", "Al", "Al", "Al", "Al", "Al", "N", "N", "N", "N", "N", "N", "N", "N", "Al", "Al", "Al", "Al", "Al", "Al", "Al", "Al", "N", "N", "N", "N", "N", "N", "N", "N", "Al", "Al", "Al", "Al", "Al", "Al", "Al", "Al", "N", "N", "N", "N", "N", "N", "N", "N", "Al", "Al", "Al", "Al", "Al", "Al", "Al", "Al", "N", "N", "N", "N", "N", "N", "N", "N", "Al", "Al", "Al", "Al", "Al", "Al", "Al", "Al", "N", "N", "N", "N", "N", "N", "N", "N", "Al", "Al", "Al", "Al", "Al", "Al", "Al", "Al", "N", "N", "N", "N", "N", "N", "N", "N", "In", "In", "In", "In", "In", "In", "In", "In", "In", "In", "In", "In", "In", "In", "In", "In", "In", "In", "In", "In", "In", "In", "In", "In", "In", "In", "In", "In"], "cartesian_positions_angstrom": [[-4.097, 1.007, -15.83], [-8.992, -5.739, -15.856], [-6.337, -4.172, -15.77], [-6.684, -0.651, -15.893], [-3.782, -2.508, -15.849], [-4.128, 4.252, -15.757], [-9.299, -2.207, -15.776], [-3.649, 0.399, -13.022], [-8.813, -6.116, -12.947], [-6.276, -4.332, -12.847], [-6.56, -0.621, -13.003], [-9.002, -2.614, -12.906], [-3.68, -2.774, -12.945], [-4.003, 3.943, -12.863], [-10.861, -2.717, -10.284], [-7.772, -2.697, -10.284], [-4.664, 2.719, -10.281], [-6.221, -5.347, -10.248], [-9.299, -5.41, -10.249], [-4.652, -2.726, -10.269], [-6.217, -0.02, -10.264], [-3.108, 0.005, -10.271], [-9.327, -1.775, -9.682], [-3.081, 3.563, -9.659], [-6.204, -1.82, -9.68], [-4.67, 0.914, -9.697], [-1.542, 0.863, -9.662], [-7.782, -4.476, -9.642], [-3.116, -1.783, -9.666], [-4.644, -4.503, -9.642], [-9.32, -1.79, -7.76], [-3.097, 3.577, -7.749], [-1.547, 0.884, -7.75], [-6.208, -1.804, -7.76], [-4.66, 0.902, -7.767], [-7.769, -4.481, -7.741], [-3.108, -1.791, -7.755], [-4.652, -4.491, -7.742], [-1.549, 2.678, -7.167], [-6.201, -0.008, -7.179], [-7.766, -2.684, -7.176], [-3.11, 0.003, -7.18], [-4.659, 2.691, -7.18], [-10.863, -2.698, -7.174], [-6.212, -5.379, -7.171], [-4.655, -2.694, -7.174], [-7.765, -2.688, -5.266], [-6.207, -0.003, -5.269], [-4.659, 2.689, -5.269], [-6.211, -5.381, -5.264], [-4.658, -2.691, -5.266], [-3.107, 0.0, -5.269], [-9.316, -5.384, -5.262], [0.003, -0.003, -5.266], [-9.318, -1.794, -4.686], [-4.656, -4.486, -4.69], [-3.106, -1.793, -4.69], [-7.765, -4.482, -4.688], [-6.211, -1.795, -4.688], [-4.659, 0.897, -4.688], [-3.106, 3.583, -4.688], [-1.552, 0.892, -4.688], [-9.318, -1.793, -2.781], [-4.659, -4.483, -2.781], [-3.106, -1.793, -2.781], [-7.765, -4.483, -2.781], [-6.212, -1.793, -2.781], [-4.659, 0.897, -2.781], [-3.106, 3.586, -2.781], [-1.553, 0.897, -2.781], [-7.765, -2.69, -2.193], [-6.212, 0.0, -2.193], [-4.659, 2.69, -2.193], [-6.212, -5.38, -2.193], [-4.659, -2.69, -2.193], [-3.106, 0.0, -2.193], [-9.318, -5.38, -2.193], [0.0, 0.0, -2.193], [-7.765, -2.69, -0.294], [-6.212, 0.0, -0.294], [-4.659, 2.69, -0.294], [-6.212, -5.38, -0.294], [-4.659, -2.69, -0.294], [-3.106, 0.0, -0.294], [-9.318, -5.38, -0.294], [0.0, 0.0, -0.294], [-9.318, -1.793, 0.294], [-4.659, -4.483, 0.294], [-3.106, -1.793, 0.294], [-7.765, -4.483, 0.294], [-6.212, -1.793, 0.294], [-4.659, 0.897, 0.294], [-3.106, 3.586, 0.294], [-1.553, 0.897, 0.294], [-9.318, -1.793, 2.193], [-4.659, -4.483, 2.193], [-3.106, -1.793, 2.193], [-7.765, -4.483, 2.193], [-6.212, -1.793, 2.193], [-4.659, 0.897, 2.193], [-3.106, 3.586, 2.193], [-1.553, 0.897, 2.193], [-7.765, -2.69, 2.781], [-6.212, 0.0, 2.781], [-4.659, 2.69, 2.781], [-6.212, -5.38, 2.781], [-4.659, -2.69, 2.781], [-3.106, 0.0, 2.781], [-9.318, -5.38, 2.781], [0.0, 0.0, 2.781], [-7.766, -2.691, 4.686], [-6.214, -0.001, 4.686], [-4.661, 2.688, 4.686], [-6.214, -5.381, 4.686], [-4.661, -2.691, 4.686], [-3.108, -0.001, 4.686], [-9.32, -5.381, 4.686], [-0.002, -0.001, 4.685], [-9.32, -1.795, 5.267], [-4.662, -4.485, 5.268], [-3.109, -1.795, 5.267], [-7.767, -4.484, 5.268], [-6.215, -1.795, 5.268], [-4.662, 0.895, 5.267], [-3.109, 3.585, 5.266], [-1.556, 0.894, 5.266], [-4.664, 0.894, 7.173], [-3.11, 3.584, 7.172], [-3.11, -1.796, 7.173], [-1.556, 0.894, 7.172], [-4.662, -4.485, 7.174], [-6.216, -1.796, 7.174], [-7.768, -4.485, 7.174], [-9.321, -1.796, 7.172], [-3.11, -0.002, 7.75], [-4.663, 2.688, 7.751], [-10.873, -2.692, 7.753], [-9.321, -5.382, 7.749], [-4.663, -2.692, 7.755], [-6.216, -0.002, 7.755], [-6.215, -5.383, 7.753], [-7.769, -2.691, 7.755], [-3.113, -0.006, 9.656], [-4.664, 2.687, 9.659], [-10.871, -2.697, 9.661], [-4.664, -2.693, 9.664], [-6.217, -0.006, 9.664], [-9.325, -5.381, 9.654], [-6.215, -5.385, 9.66], [-7.768, -2.691, 9.664], [-4.664, 0.893, 10.221], [-3.11, -1.795, 10.222], [-1.557, 0.892, 10.212], [-3.111, 3.58, 10.221], [-9.322, -1.798, 10.233], [-6.218, -1.799, 10.231], [-7.771, -4.488, 10.215], [-4.663, -4.487, 10.226], [-3.123, -1.83, 12.471], [-4.673, 0.882, 12.465], [-1.562, 0.903, 12.433], [-3.093, 3.597, 12.47], [-6.164, -1.771, 12.488], [-9.314, -1.797, 12.485], [-7.752, -4.493, 12.45], [-4.728, -4.517, 12.463], [-3.152, -0.185, 15.205], [-6.3, 1.508, 15.166], [-8.101, -6.477, 15.148], [-8.506, -3.316, 15.239], [-3.547, 3.247, 15.513], [-5.846, -1.765, 15.596], [-6.969, 0.032, 18.021], [-6.596, -3.712, 17.994], [-9.568, -1.589, 17.748], [-9.428, -4.919, 18.074], [-1.514, -0.094, 18.046], [-4.347, 1.616, 18.064], [-4.06, -1.834, 18.134], [-6.179, -1.569, 20.643], [-5.959, -4.993, 20.838], [-8.895, -2.925, 20.623], [-8.643, -6.421, 20.727], [-3.788, 3.583, 20.607], [-3.515, -0.058, 20.827], [-6.338, 1.871, 20.698]]}}, {"contact_face": "(112)", "contact_strains_percent": [2.0, -5.2], "area_angstrom2": 75.2, "formula": "Al81In37N81", "electron_barrier_eV": 3.53, "hole_barrier_eV": 2.08, "interface_energy_J_per_m2": 1.66, "rough_electron_barrier_at_the_opposite_face_eV": 1.89, "k_mesh": [4, 4, 1], "largest_force_eV_per_angstrom": 0.062, "relaxation_settled": true, "thickest_mixed_layer_angstrom": 0.0, "contact_atoms": 37, "contact_atoms_over_3.6_angstrom_from_the_semiconductors": 20, "structure_from_the_learned_potential": {"lattice_angstrom": [[6.212, 5.38, 0.0], [-4.659, 8.069, 0.0], [3.214, 0.791, 35.727]], "species": ["In", "In", "In", "In", "In", "In", "In", "In", "Al", "Al", "Al", "Al", "Al", "Al", "Al", "Al", "Al", "N", "N", "N", "N", "N", "N", "N", "N", "N", "Al", "Al", "Al", "Al", "Al", "Al", "Al", "Al", "Al", "N", "N", "N", "N", "N", "N", "N", "N", "N", "Al", "Al", "Al", "Al", "Al", "Al", "Al", "Al", "Al", "N", "N", "N", "N", "N", "N", "N", "N", "N", "Al", "Al", "Al", "Al", "Al", "Al", "Al", "Al", "Al", "N", "N", "N", "N", "N", "N", "N", "N", "N", "Al", "Al", "Al", "Al", "Al", "Al", "Al", "Al", "Al", "N", "N", "N", "N", "N", "N", "N", "N", "N", "Al", "Al", "Al", "Al", "Al", "Al", "Al", "Al", "Al", "N", "N", "N", "N", "N", "N", "N", "N", "N", "Al", "Al", "Al", "Al", "Al", "Al", "Al", "Al", "Al", "N", "N", "N", "N", "N", "N", "N", "N", "N", "Al", "Al", "Al", "Al", "Al", "Al", "Al", "Al", "Al", "N", "N", "N", "N", "N", "N", "N", "N", "N", "Al", "Al", "Al", "Al", "Al", "Al", "Al", "Al", "Al", "N", "N", "N", "N", "N", "N", "N", "N", "N", "In", "In", "In", "In", "In", "In", "In", "In", "In", "In", "In", "In", "In", "In", "In", "In", "In", "In", "In", "In", "In", "In", "In", "In", "In", "In", "In", "In", "In"], "cartesian_positions_angstrom": [[-1.207, 2.738, -13.126], [1.632, 3.324, -13.1], [-0.683, 6.184, -12.907], [-3.419, 7.885, -12.962], [2.269, 6.991, -12.849], [-0.572, 9.398, -12.898], [2.494, 10.149, -12.966], [4.419, 4.568, -12.832], [-1.546, 2.692, -10.238], [1.553, 2.717, -10.246], [3.124, 5.381, -10.225], [-0.002, 10.751, -10.229], [1.574, 8.042, -10.216], [1.554, 13.44, -10.233], [-1.557, 8.082, -10.233], [-0.011, 5.392, -10.218], [3.094, 10.747, -10.207], [4.673, 6.284, -9.668], [-0.003, 3.599, -9.671], [-3.105, 8.989, -9.685], [1.554, 6.251, -9.641], [-1.577, 6.292, -9.666], [3.116, 8.954, -9.654], [3.113, 3.581, -9.663], [0.018, 8.947, -9.669], [1.546, 11.651, -9.667], [4.663, 6.278, -7.734], [-0.002, 3.589, -7.735], [-3.107, 8.975, -7.739], [1.555, 6.268, -7.718], [3.108, 3.585, -7.731], [3.11, 8.961, -7.724], [-1.559, 6.282, -7.726], [0.005, 8.962, -7.728], [1.55, 11.655, -7.73], [-0.007, 5.381, -7.181], [3.114, 5.377, -7.179], [0.004, 0.001, -7.188], [-1.556, 8.075, -7.186], [-1.548, 2.688, -7.179], [3.104, 10.758, -7.183], [1.552, 2.694, -7.184], [1.556, 8.065, -7.179], [0.001, 10.755, -7.183], [-3.106, 5.379, -5.258], [-1.554, 8.072, -5.259], [0.001, 10.758, -5.258], [-1.55, 2.689, -5.256], [-0.002, 5.38, -5.257], [1.554, 8.068, -5.255], [0.002, 0.001, -5.261], [1.553, 2.691, -5.259], [3.11, 5.378, -5.256], [1.553, 11.656, -4.696], [-3.106, 8.967, -4.695], [3.107, 3.585, -4.695], [3.106, 8.965, -4.695], [-1.555, 6.278, -4.696], [0.0, 8.965, -4.695], [4.661, 6.275, -4.694], [0.001, 3.587, -4.694], [1.554, 6.273, -4.696], [1.553, 11.656, -2.781], [-3.106, 8.966, -2.781], [3.106, 3.586, -2.781], [3.106, 8.966, -2.781], [-1.553, 6.276, -2.781], [0.0, 8.966, -2.781], [4.659, 6.276, -2.781], [0.0, 3.586, -2.781], [1.553, 6.276, -2.781], [-3.106, 5.38, -2.193], [-1.553, 8.069, -2.193], [0.0, 10.759, -2.193], [-1.553, 2.69, -2.193], [0.0, 5.38, -2.193], [1.553, 8.069, -2.193], [0.0, 0.0, -2.193], [1.553, 2.69, -2.193], [3.106, 5.38, -2.193], [-3.106, 5.38, -0.294], [-1.553, 8.069, -0.294], [0.0, 10.759, -0.294], [-1.553, 2.69, -0.294], [0.0, 5.38, -0.294], [1.553, 8.069, -0.294], [0.0, 0.0, -0.294], [1.553, 2.69, -0.294], [3.106, 5.38, -0.294], [1.553, 11.656, 0.294], [-3.106, 8.966, 0.294], [3.106, 3.586, 0.294], [3.106, 8.966, 0.294], [-1.553, 6.276, 0.294], [0.0, 8.966, 0.294], [4.659, 6.276, 0.294], [0.0, 3.586, 0.294], [1.553, 6.276, 0.294], [1.553, 11.656, 2.193], [-3.106, 8.966, 2.193], [3.106, 3.586, 2.193], [3.106, 8.966, 2.193], [-1.553, 6.276, 2.193], [0.0, 8.966, 2.193], [4.659, 6.276, 2.193], [0.0, 3.586, 2.193], [1.553, 6.276, 2.193], [-3.106, 5.38, 2.781], [-1.553, 8.069, 2.781], [0.0, 10.759, 2.781], [-1.553, 2.69, 2.781], [0.0, 5.38, 2.781], [1.553, 8.069, 2.781], [0.0, 0.0, 2.781], [1.553, 2.69, 2.781], [3.106, 5.38, 2.781], [-3.105, 5.38, 4.68], [-1.552, 8.07, 4.681], [0.001, 10.759, 4.68], [-1.552, 2.69, 4.68], [0.001, 5.38, 4.68], [1.554, 8.07, 4.681], [0.001, 0.0, 4.682], [1.554, 2.69, 4.68], [3.107, 5.38, 4.681], [1.554, 11.654, 5.273], [-3.105, 8.966, 5.273], [3.106, 3.585, 5.272], [3.106, 8.966, 5.274], [-1.553, 6.275, 5.274], [0.001, 8.966, 5.274], [4.659, 6.276, 5.273], [0.0, 3.586, 5.273], [1.553, 6.276, 5.273], [3.106, 3.586, 7.17], [3.106, 8.967, 7.171], [0.001, 3.587, 7.17], [1.552, 11.655, 7.17], [4.659, 6.276, 7.173], [-3.105, 8.967, 7.173], [0.001, 8.967, 7.172], [-1.553, 6.276, 7.172], [1.553, 6.276, 7.172], [-1.552, 2.692, 7.763], [1.554, 2.692, 7.767], [6.213, 5.377, 7.758], [3.105, 5.377, 7.761], [-3.107, 5.38, 7.768], [-0.0, 10.76, 7.77], [-0.001, 5.378, 7.766], [1.554, 8.07, 7.762], [-1.551, 8.068, 7.761], [4.66, 8.069, 9.66], [1.554, 2.69, 9.666], [0.0, 10.76, 9.669], [-3.105, 5.379, 9.664], [1.556, 13.448, 9.653], [1.552, 8.067, 9.66], [3.108, 5.378, 9.656], [0.004, 5.378, 9.663], [-1.552, 8.069, 9.658], [3.103, 8.962, 10.241], [4.661, 6.275, 10.211], [-0.002, 3.584, 10.251], [3.105, 3.587, 10.253], [1.555, 11.658, 10.248], [-3.106, 8.963, 10.219], [1.557, 6.276, 10.225], [-0.002, 8.963, 10.234], [-1.549, 6.278, 10.237], [3.13, 8.992, 12.476], [0.016, 3.591, 12.498], [3.111, 3.577, 12.503], [0.014, 8.996, 12.471], [1.547, 11.644, 12.49], [-3.115, 8.979, 12.451], [4.66, 6.272, 12.437], [1.558, 6.258, 12.459], [-1.562, 6.238, 12.467], [2.492, 8.014, 15.302], [6.457, 4.289, 15.428], [-0.273, 3.275, 15.481], [-0.98, 7.534, 15.206], [3.09, 3.826, 15.511], [0.485, 9.855, 16.85], [4.548, 6.258, 16.912], [-2.326, 5.129, 16.87], [1.764, 1.312, 16.851], [1.064, 5.747, 16.931], [3.4, 3.794, 18.756], [2.716, 8.1, 18.802], [2.14, 12.498, 18.773], [-0.072, 3.188, 18.789], [-0.666, 7.613, 18.827], [1.445, 5.638, 20.281], [0.788, 10.074, 20.265], [4.765, 6.215, 20.415], [-2.021, 5.154, 20.171], [2.011, 1.416, 20.349]]}, "structure_relaxed_in_r2scan": {"lattice_angstrom": [[6.212, 5.38, 0.0], [-4.659, 8.069, 0.0], [3.171, 0.401, 35.706]], "species": ["In", "In", "In", "In", "In", "In", "In", "In", "Al", "Al", "Al", "Al", "Al", "Al", "Al", "Al", "Al", "N", "N", "N", "N", "N", "N", "N", "N", "N", "Al", "Al", "Al", "Al", "Al", "Al", "Al", "Al", "Al", "N", "N", "N", "N", "N", "N", "N", "N", "N", "Al", "Al", "Al", "Al", "Al", "Al", "Al", "Al", "Al", "N", "N", "N", "N", "N", "N", "N", "N", "N", "Al", "Al", "Al", "Al", "Al", "Al", "Al", "Al", "Al", "N", "N", "N", "N", "N", "N", "N", "N", "N", "Al", "Al", "Al", "Al", "Al", "Al", "Al", "Al", "Al", "N", "N", "N", "N", "N", "N", "N", "N", "N", "Al", "Al", "Al", "Al", "Al", "Al", "Al", "Al", "Al", "N", "N", "N", "N", "N", "N", "N", "N", "N", "Al", "Al", "Al", "Al", "Al", "Al", "Al", "Al", "Al", "N", "N", "N", "N", "N", "N", "N", "N", "N", "Al", "Al", "Al", "Al", "Al", "Al", "Al", "Al", "Al", "N", "N", "N", "N", "N", "N", "N", "N", "N", "Al", "Al", "Al", "Al", "Al", "Al", "Al", "Al", "Al", "N", "N", "N", "N", "N", "N", "N", "N", "N", "In", "In", "In", "In", "In", "In", "In", "In", "In", "In", "In", "In", "In", "In", "In", "In", "In", "In", "In", "In", "In", "In", "In", "In", "In", "In", "In", "In", "In"], "cartesian_positions_angstrom": [[-1.45, 2.623, -13.058], [1.368, 3.297, -13.095], [-0.45, 5.835, -13.001], [-3.984, 8.191, -13.04], [1.864, 7.71, -13.01], [-0.848, 9.414, -12.757], [2.765, 10.628, -13.065], [3.924, 4.658, -12.85], [-1.546, 2.684, -10.256], [1.556, 2.7, -10.273], [3.136, 5.353, -10.245], [-0.018, 10.742, -10.26], [1.573, 8.052, -10.257], [1.554, 13.445, -10.265], [-1.535, 8.105, -10.272], [-0.006, 5.39, -10.256], [3.091, 10.753, -10.281], [4.671, 6.277, -9.653], [-0.0, 3.596, -9.671], [-3.107, 8.975, -9.671], [1.569, 6.248, -9.676], [-1.57, 6.298, -9.691], [3.119, 8.964, -9.662], [3.103, 3.566, -9.636], [0.034, 8.951, -9.631], [1.537, 11.65, -9.682], [4.664, 6.276, -7.745], [0.001, 3.588, -7.755], [-3.105, 8.968, -7.755], [1.56, 6.267, -7.756], [3.106, 3.577, -7.737], [3.111, 8.964, -7.753], [-1.56, 6.284, -7.766], [0.012, 8.959, -7.735], [1.549, 11.652, -7.761], [-0.005, 5.385, -7.186], [3.111, 5.375, -7.172], [0.004, -0.005, -7.177], [-1.553, 8.071, -7.175], [-1.548, 2.69, -7.172], [3.105, 10.759, -7.182], [1.548, 2.688, -7.168], [1.564, 8.058, -7.17], [0.005, 10.755, -7.166], [-3.106, 5.38, -5.27], [-1.554, 8.069, -5.266], [0.003, 10.758, -5.261], [-1.551, 2.69, -5.265], [-0.002, 5.381, -5.271], [1.558, 8.065, -5.264], [0.002, -0.002, -5.267], [1.551, 2.689, -5.262], [3.107, 5.378, -5.264], [1.555, 11.655, -4.687], [-3.106, 8.965, -4.687], [3.107, 3.584, -4.688], [3.108, 8.967, -4.688], [-1.553, 6.276, -4.69], [0.002, 8.962, -4.689], [4.661, 6.275, -4.689], [-0.0, 3.589, -4.688], [1.553, 6.273, -4.688], [1.553, 11.656, -2.781], [-3.106, 8.966, -2.781], [3.106, 3.586, -2.781], [3.106, 8.966, -2.781], [-1.553, 6.276, -2.781], [0.0, 8.966, -2.781], [4.659, 6.276, -2.781], [0.0, 3.586, -2.781], [1.553, 6.276, -2.781], [-3.106, 5.38, -2.193], [-1.553, 8.069, -2.193], [0.0, 10.759, -2.193], [-1.553, 2.69, -2.193], [0.0, 5.38, -2.193], [1.553, 8.069, -2.193], [0.0, 0.0, -2.193], [1.553, 2.69, -2.193], [3.106, 5.38, -2.193], [-3.106, 5.38, -0.294], [-1.553, 8.069, -0.294], [0.0, 10.759, -0.294], [-1.553, 2.69, -0.294], [0.0, 5.38, -0.294], [1.553, 8.069, -0.294], [0.0, 0.0, -0.294], [1.553, 2.69, -0.294], [3.106, 5.38, -0.294], [1.553, 11.656, 0.294], [-3.106, 8.966, 0.294], [3.106, 3.586, 0.294], [3.106, 8.966, 0.294], [-1.553, 6.276, 0.294], [0.0, 8.966, 0.294], [4.659, 6.276, 0.294], [0.0, 3.586, 0.294], [1.553, 6.276, 0.294], [1.553, 11.656, 2.193], [-3.106, 8.966, 2.193], [3.106, 3.586, 2.193], [3.106, 8.966, 2.193], [-1.553, 6.276, 2.193], [0.0, 8.966, 2.193], [4.659, 6.276, 2.193], [0.0, 3.586, 2.193], [1.553, 6.276, 2.193], [-3.106, 5.38, 2.781], [-1.553, 8.069, 2.781], [0.0, 10.759, 2.781], [-1.553, 2.69, 2.781], [0.0, 5.38, 2.781], [1.553, 8.069, 2.781], [0.0, 0.0, 2.781], [1.553, 2.69, 2.781], [3.106, 5.38, 2.781], [-3.106, 5.379, 4.685], [-1.553, 8.07, 4.687], [0.0, 10.759, 4.685], [-1.552, 2.69, 4.685], [0.0, 5.38, 4.687], [1.554, 8.069, 4.688], [0.0, 0.0, 4.687], [1.553, 2.689, 4.686], [3.106, 5.38, 4.686], [1.553, 11.655, 5.266], [-3.106, 8.966, 5.268], [3.106, 3.586, 5.265], [3.108, 8.966, 5.266], [-1.554, 6.276, 5.264], [0.001, 8.967, 5.265], [4.659, 6.277, 5.266], [0.0, 3.586, 5.265], [1.553, 6.275, 5.268], [3.106, 3.586, 7.171], [3.108, 8.967, 7.172], [-0.0, 3.585, 7.171], [1.552, 11.655, 7.172], [4.659, 6.276, 7.172], [-3.106, 8.968, 7.177], [0.001, 8.968, 7.171], [-1.554, 6.275, 7.17], [1.553, 6.275, 7.176], [-1.552, 2.689, 7.756], [1.554, 2.694, 7.753], [6.21, 5.378, 7.75], [3.109, 5.377, 7.75], [-3.107, 5.38, 7.754], [-0.001, 10.761, 7.756], [-0.003, 5.376, 7.745], [1.554, 8.072, 7.744], [-1.55, 8.068, 7.743], [4.66, 8.072, 9.667], [1.552, 2.695, 9.665], [-0.001, 10.764, 9.667], [-3.109, 5.378, 9.664], [1.554, 13.448, 9.658], [1.555, 8.069, 9.649], [3.106, 5.375, 9.658], [-0.004, 5.374, 9.653], [-1.554, 8.069, 9.648], [3.103, 8.964, 10.229], [4.659, 6.276, 10.225], [-0.002, 3.587, 10.24], [3.106, 3.587, 10.244], [1.554, 11.657, 10.236], [-3.104, 8.967, 10.196], [1.55, 6.274, 10.188], [-0.0, 8.965, 10.21], [-1.553, 6.277, 10.216], [3.139, 8.943, 12.483], [0.026, 3.586, 12.513], [3.088, 3.582, 12.511], [0.013, 8.98, 12.441], [1.544, 11.679, 12.493], [-3.09, 8.969, 12.431], [4.652, 6.276, 12.453], [1.519, 6.268, 12.413], [-1.589, 6.249, 12.452], [2.191, 8.736, 15.447], [6.382, 3.852, 15.611], [0.072, 3.45, 15.644], [-0.79, 7.573, 15.238], [3.117, 3.636, 15.624], [0.067, 9.966, 17.432], [4.451, 6.433, 15.52], [-1.977, 5.19, 16.885], [1.575, 0.991, 16.668], [1.436, 5.985, 16.801], [3.312, 3.633, 19.703], [3.086, 8.078, 18.459], [1.883, 12.16, 18.853], [0.107, 3.296, 18.843], [-1.045, 7.424, 18.75], [1.334, 6.033, 20.046], [0.928, 9.365, 20.325], [4.766, 6.287, 20.35], [-2.177, 4.966, 20.427], [1.693, 1.032, 20.341]]}}, {"contact_face": "(103)", "contact_strains_percent": [-1.6, -4.2], "area_angstrom2": 66.8, "formula": "Al72In36N72", "electron_barrier_eV": 3.42, "hole_barrier_eV": 2.19, "interface_energy_J_per_m2": 1.62, "rough_electron_barrier_at_the_opposite_face_eV": 1.97, "k_mesh": [4, 4, 1], "largest_force_eV_per_angstrom": 0.091, "relaxation_settled": true, "thickest_mixed_layer_angstrom": 0.0, "contact_atoms": 36, "contact_atoms_over_3.6_angstrom_from_the_semiconductors": 20, "structure_from_the_learned_potential": {"lattice_angstrom": [[6.212, 0.0, 0.0], [0.0, 10.759, 0.0], [-1.48, -3.49, 36.859]], "species": ["In", "In", "In", "In", "In", "In", "In", "In", "In", "In", "In", "In", "Al", "Al", "Al", "Al", "Al", "Al", "Al", "Al", "N", "N", "N", "N", "N", "N", "N", "N", "Al", "Al", "Al", "Al", "Al", "Al", "Al", "Al", "N", "N", "N", "N", "N", "N", "N", "N", "Al", "Al", "Al", "Al", "Al", "Al", "Al", "Al", "N", "N", "N", "N", "N", "N", "N", "N", "Al", "Al", "Al", "Al", "Al", "Al", "Al", "Al", "N", "N", "N", "N", "N", "N", "N", "N", "Al", "Al", "Al", "Al", "Al", "Al", "Al", "Al", "N", "N", "N", "N", "N", "N", "N", "N", "Al", "Al", "Al", "Al", "Al", "Al", "Al", "Al", "N", "N", "N", "N", "N", "N", "N", "N", "Al", "Al", "Al", "Al", "Al", "Al", "Al", "Al", "N", "N", "N", "N", "N", "N", "N", "N", "Al", "Al", "Al", "Al", "Al", "Al", "Al", "Al", "N", "N", "N", "N", "N", "N", "N", "N", "Al", "Al", "Al", "Al", "Al", "Al", "Al", "Al", "N", "N", "N", "N", "N", "N", "N", "N", "In", "In", "In", "In", "In", "In", "In", "In", "In", "In", "In", "In", "In", "In", "In", "In", "In", "In", "In", "In", "In", "In", "In", "In"], "cartesian_positions_angstrom": [[0.014, 3.521, -15.578], [3.123, 3.529, -15.526], [1.558, -0.562, -15.796], [4.594, -0.651, -15.781], [1.559, 2.598, -13.028], [4.674, 2.6, -13.034], [-0.003, 5.361, -13.016], [3.102, 5.365, -13.0], [4.658, 8.051, -13.091], [1.545, 8.052, -13.094], [-0.002, 10.715, -13.12], [3.105, 10.724, -13.077], [6.216, 5.379, -10.195], [3.108, 5.38, -10.189], [1.556, 2.695, -10.214], [4.662, 2.692, -10.215], [4.662, 8.06, -10.24], [1.556, 8.062, -10.242], [3.108, 10.75, -10.224], [6.216, 10.748, -10.251], [6.212, 3.586, -9.654], [3.11, 3.584, -9.653], [1.554, 6.278, -9.654], [4.663, 6.275, -9.654], [1.552, 0.891, -9.677], [4.664, 0.888, -9.678], [6.213, 8.956, -9.679], [3.11, 8.955, -9.676], [6.214, 3.584, -7.722], [3.106, 3.586, -7.722], [4.659, 6.284, -7.721], [1.554, 6.283, -7.721], [1.552, 0.893, -7.737], [4.662, 0.895, -7.738], [6.213, 8.968, -7.74], [3.105, 8.968, -7.737], [1.555, 2.684, -7.181], [4.659, 2.686, -7.182], [3.107, 5.381, -7.177], [6.211, 5.38, -7.18], [3.108, 0.003, -7.186], [6.212, -0.001, -7.183], [1.553, 8.074, -7.178], [4.66, 8.076, -7.18], [0.002, 5.38, -5.255], [1.555, 8.076, -5.255], [0.002, 0.002, -5.26], [1.554, 2.688, -5.258], [3.107, 5.381, -5.252], [4.66, 8.076, -5.256], [3.108, 10.762, -5.26], [4.66, 2.688, -5.258], [4.661, 6.279, -4.697], [6.212, 8.97, -4.694], [4.66, 0.896, -4.696], [6.212, 3.584, -4.695], [1.552, 6.279, -4.696], [3.107, 8.972, -4.695], [1.554, 0.896, -4.695], [3.106, 3.584, -4.696], [4.659, 6.276, -2.781], [6.212, 8.966, -2.781], [4.659, 0.897, -2.781], [6.212, 3.586, -2.781], [1.553, 6.276, -2.781], [3.106, 8.966, -2.781], [1.553, 0.897, -2.781], [3.106, 3.586, -2.781], [0.0, 5.38, -2.193], [1.553, 8.069, -2.193], [0.0, 0.0, -2.193], [1.553, 2.69, -2.193], [3.106, 5.38, -2.193], [4.659, 8.069, -2.193], [3.106, 10.759, -2.193], [4.659, 2.69, -2.193], [0.0, 5.38, -0.294], [1.553, 8.069, -0.294], [0.0, 0.0, -0.294], [1.553, 2.69, -0.294], [3.106, 5.38, -0.294], [4.659, 8.069, -0.294], [3.106, 10.759, -0.294], [4.659, 2.69, -0.294], [4.659, 6.276, 0.294], [6.212, 8.966, 0.294], [4.659, 0.897, 0.294], [6.212, 3.586, 0.294], [1.553, 6.276, 0.294], [3.106, 8.966, 0.294], [1.553, 0.897, 0.294], [3.106, 3.586, 0.294], [4.659, 6.276, 2.193], [6.212, 8.966, 2.193], [4.659, 0.897, 2.193], [6.212, 3.586, 2.193], [1.553, 6.276, 2.193], [3.106, 8.966, 2.193], [1.553, 0.897, 2.193], [3.106, 3.586, 2.193], [0.0, 5.38, 2.781], [1.553, 8.069, 2.781], [0.0, 0.0, 2.781], [1.553, 2.69, 2.781], [3.106, 5.38, 2.781], [4.659, 8.069, 2.781], [3.106, 10.759, 2.781], [4.659, 2.69, 2.781], [0.001, 5.381, 4.68], [1.554, 8.071, 4.681], [0.001, 0.004, 4.682], [1.553, 2.69, 4.68], [3.107, 5.377, 4.68], [4.66, 8.072, 4.681], [3.105, 10.758, 4.681], [4.66, 2.691, 4.68], [4.658, 6.277, 5.273], [6.212, 8.969, 5.272], [4.655, 0.897, 5.272], [6.212, 3.588, 5.278], [1.555, 6.276, 5.271], [3.107, 8.965, 5.278], [1.555, 0.898, 5.278], [3.105, 3.584, 5.279], [3.104, 8.967, 7.176], [0.003, 8.969, 7.171], [4.66, 6.28, 7.174], [1.554, 6.279, 7.169], [4.659, 0.895, 7.17], [1.55, 0.892, 7.175], [3.104, 3.588, 7.173], [0.001, 3.589, 7.173], [1.551, 8.068, 7.771], [4.662, 8.075, 7.762], [3.106, 0.001, 7.764], [3.106, 5.381, 7.764], [6.208, -0.001, 7.772], [6.214, 5.383, 7.766], [1.552, 2.688, 7.764], [4.658, 2.692, 7.762], [1.557, 8.066, 9.67], [4.659, 8.071, 9.661], [3.106, -0.001, 9.665], [0.001, -0.001, 9.671], [3.11, 5.382, 9.66], [-0.001, 5.38, 9.661], [1.555, 2.683, 9.661], [4.658, 2.688, 9.655], [3.107, 8.967, 10.253], [6.214, 8.963, 10.25], [4.66, 6.276, 10.224], [1.553, 6.266, 10.245], [1.554, 0.894, 10.243], [4.657, 0.899, 10.239], [-0.0, 3.587, 10.226], [3.105, 3.59, 10.229], [3.118, 8.961, 12.497], [0.002, 8.957, 12.496], [4.662, 6.287, 12.457], [1.56, 6.342, 12.482], [3.126, 3.554, 12.453], [-0.029, 3.542, 12.443], [1.561, 0.885, 12.479], [4.664, 0.87, 12.471], [4.548, 3.929, 15.393], [0.082, 9.085, 15.597], [1.448, 4.503, 15.0], [3.095, 9.098, 15.641], [1.631, 6.626, 17.098], [4.735, 6.634, 16.635], [1.593, 1.44, 15.593], [4.708, 0.957, 15.571], [4.725, 4.841, 19.034], [0.04, 0.984, 18.398], [1.624, 3.851, 18.345], [3.205, 1.032, 18.392], [4.651, 8.728, 19.001], [0.073, 3.048, 21.092], [1.55, 8.9, 19.046], [3.154, 3.03, 21.101]]}, "structure_relaxed_in_r2scan": {"lattice_angstrom": [[6.212, 0.0, 0.0], [0.0, 10.759, 0.0], [-1.617, -4.177, 36.276]], "species": ["In", "In", "In", "In", "In", "In", "In", "In", "In", "In", "In", "In", "Al", "Al", "Al", "Al", "Al", "Al", "Al", "Al", "N", "N", "N", "N", "N", "N", "N", "N", "Al", "Al", "Al", "Al", "Al", "Al", "Al", "Al", "N", "N", "N", "N", "N", "N", "N", "N", "Al", "Al", "Al", "Al", "Al", "Al", "Al", "Al", "N", "N", "N", "N", "N", "N", "N", "N", "Al", "Al", "Al", "Al", "Al", "Al", "Al", "Al", "N", "N", "N", "N", "N", "N", "N", "N", "Al", "Al", "Al", "Al", "Al", "Al", "Al", "Al", "N", "N", "N", "N", "N", "N", "N", "N", "Al", "Al", "Al", "Al", "Al", "Al", "Al", "Al", "N", "N", "N", "N", "N", "N", "N", "N", "Al", "Al", "Al", "Al", "Al", "Al", "Al", "Al", "N", "N", "N", "N", "N", "N", "N", "N", "Al", "Al", "Al", "Al", "Al", "Al", "Al", "Al", "N", "N", "N", "N", "N", "N", "N", "N", "Al", "Al", "Al", "Al", "Al", "Al", "Al", "Al", "N", "N", "N", "N", "N", "N", "N", "N", "In", "In", "In", "In", "In", "In", "In", "In", "In", "In", "In", "In", "In", "In", "In", "In", "In", "In", "In", "In", "In", "In", "In", "In"], "cartesian_positions_angstrom": [[-0.18, 2.236, -15.543], [3.018, 3.618, -15.502], [1.696, -0.636, -15.608], [4.682, -0.937, -15.55], [1.489, 2.718, -13.034], [4.559, 2.705, -13.0], [0.023, 5.396, -13.066], [3.086, 5.491, -13.019], [4.715, 8.125, -12.974], [1.587, 8.153, -13.015], [0.031, 10.76, -13.068], [3.135, 10.797, -13.024], [6.206, 5.397, -10.256], [3.106, 5.396, -10.259], [1.549, 2.701, -10.265], [4.651, 2.7, -10.25], [4.666, 8.084, -10.26], [1.56, 8.085, -10.263], [3.112, 10.764, -10.253], [6.221, 10.765, -10.278], [6.207, 3.601, -9.669], [3.099, 3.602, -9.665], [1.55, 6.287, -9.667], [4.657, 6.286, -9.657], [1.557, 0.909, -9.669], [4.668, 0.904, -9.669], [6.221, 8.98, -9.657], [3.111, 8.976, -9.654], [6.21, 3.595, -7.757], [3.103, 3.595, -7.755], [4.658, 6.284, -7.751], [1.552, 6.284, -7.755], [1.554, 0.903, -7.759], [4.663, 0.901, -7.758], [6.216, 8.973, -7.755], [3.108, 8.971, -7.752], [1.551, 2.695, -7.176], [4.657, 2.695, -7.179], [3.104, 5.386, -7.173], [6.212, 5.385, -7.173], [3.108, 0.007, -7.176], [6.215, 0.006, -7.172], [1.555, 8.074, -7.17], [4.662, 8.075, -7.17], [0.0, 5.383, -5.267], [1.554, 8.072, -5.266], [0.001, 0.004, -5.267], [1.552, 2.693, -5.269], [3.105, 5.383, -5.267], [4.66, 8.073, -5.266], [3.107, 10.763, -5.268], [4.658, 2.693, -5.27], [4.659, 6.28, -4.686], [6.213, 8.97, -4.685], [4.66, 0.901, -4.687], [6.211, 3.59, -4.688], [1.553, 6.279, -4.685], [3.107, 8.97, -4.686], [1.554, 0.901, -4.687], [3.106, 3.59, -4.688], [4.659, 6.276, -2.781], [6.212, 8.966, -2.781], [4.659, 0.897, -2.781], [6.212, 3.586, -2.781], [1.553, 6.276, -2.781], [3.106, 8.966, -2.781], [1.553, 0.897, -2.781], [3.106, 3.586, -2.781], [0.0, 5.38, -2.193], [1.553, 8.069, -2.193], [0.0, 0.0, -2.193], [1.553, 2.69, -2.193], [3.106, 5.38, -2.193], [4.659, 8.069, -2.193], [3.106, 10.759, -2.193], [4.659, 2.69, -2.193], [0.0, 5.38, -0.294], [1.553, 8.069, -0.294], [0.0, 0.0, -0.294], [1.553, 2.69, -0.294], [3.106, 5.38, -0.294], [4.659, 8.069, -0.294], [3.106, 10.759, -0.294], [4.659, 2.69, -0.294], [4.659, 6.276, 0.294], [6.212, 8.966, 0.294], [4.659, 0.897, 0.294], [6.212, 3.586, 0.294], [1.553, 6.276, 0.294], [3.106, 8.966, 0.294], [1.553, 0.897, 0.294], [3.106, 3.586, 0.294], [4.659, 6.276, 2.193], [6.212, 8.966, 2.193], [4.659, 0.897, 2.193], [6.212, 3.586, 2.193], [1.553, 6.276, 2.193], [3.106, 8.966, 2.193], [1.553, 0.897, 2.193], [3.106, 3.586, 2.193], [0.0, 5.38, 2.781], [1.553, 8.069, 2.781], [0.0, 0.0, 2.781], [1.553, 2.69, 2.781], [3.106, 5.38, 2.781], [4.659, 8.069, 2.781], [3.106, 10.759, 2.781], [4.659, 2.69, 2.781], [0.005, 5.388, 4.687], [1.559, 8.076, 4.688], [0.006, 0.004, 4.687], [1.559, 2.695, 4.686], [3.112, 5.388, 4.687], [4.664, 8.076, 4.688], [3.111, 10.764, 4.687], [4.664, 2.695, 4.686], [4.665, 6.285, 5.269], [6.218, 8.972, 5.271], [4.665, 0.902, 5.266], [6.218, 3.595, 5.262], [1.559, 6.285, 5.268], [3.112, 8.972, 5.271], [1.559, 0.902, 5.266], [3.112, 3.595, 5.263], [3.118, 8.976, 7.181], [0.011, 8.976, 7.181], [4.67, 6.292, 7.178], [1.564, 6.292, 7.176], [4.67, 0.903, 7.173], [1.564, 0.904, 7.174], [3.116, 3.601, 7.168], [0.012, 3.601, 7.166], [1.565, 8.082, 7.765], [4.671, 8.083, 7.764], [3.118, 0.01, 7.755], [3.117, 5.393, 7.748], [6.224, 0.009, 7.755], [6.224, 5.393, 7.749], [1.564, 2.7, 7.74], [4.672, 2.701, 7.738], [1.569, 8.088, 9.683], [4.676, 8.088, 9.683], [3.118, 0.012, 9.668], [0.018, 0.01, 9.668], [3.122, 5.407, 9.657], [0.014, 5.407, 9.658], [1.567, 2.694, 9.643], [4.676, 2.697, 9.637], [3.123, 8.985, 10.244], [6.229, 8.984, 10.247], [4.674, 6.294, 10.222], [1.569, 6.288, 10.228], [1.568, 0.913, 10.218], [4.675, 0.914, 10.213], [0.017, 3.604, 10.192], [3.121, 3.602, 10.183], [3.131, 8.989, 12.505], [0.008, 9.0, 12.51], [4.686, 6.284, 12.489], [1.572, 6.35, 12.474], [3.185, 3.56, 12.373], [0.009, 3.583, 12.393], [1.573, 0.919, 12.479], [4.678, 0.902, 12.453], [4.747, 3.694, 15.036], [0.162, 9.124, 15.532], [1.691, 4.279, 14.774], [3.088, 9.133, 15.524], [1.189, 5.78, 17.226], [4.747, 6.579, 15.706], [1.624, 1.299, 15.709], [4.725, 0.852, 15.578], [4.751, 4.704, 18.352], [-0.007, 0.652, 18.285], [2.106, 3.116, 18.246], [3.22, -0.011, 18.272], [3.322, 7.584, 18.205], [0.002, 2.524, 20.676], [0.243, 8.318, 18.499], [3.196, 2.16, 20.799]]}}], "notes_on_the_results": {"notes": ["in cells 3 and 4 the thin contact has sheared, changed its structure or lost its order, as most atoms in its middle have left its crystal's sites, and the interface energy includes what that gained", "the learned potential has this contact's own cell up to 4% from r²SCAN's, so its choice of cells, and the strain energy that the interface energy rests on, are less sure"]}, "run_times": ["structure search with the learned potential PET-MAD, 6 runs (156 to 203 atoms): 617 to 821 s each on 16 vCPUs (AMD EPYC, Intel Xeon).", "r²SCAN relaxation in our DFT code, 4 runs (180 to 203 atoms): 373 to 659 s each on 16 vCPUs (AMD EPYC).", "r²SCAN single point in our DFT code (203 atoms): 871 s on 16 vCPUs (AMD EPYC).", "r²SCAN single point in our DFT code, 3 runs (180 to 199 atoms): 231 to 663 s each on 16 vCPUs (AMD EPYC, Intel Xeon)."]}